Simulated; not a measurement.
{"formula": "Mg2CdZnSe4", "space_group": "I-42m", "property": "point defect", "of": {"defect": "Al on Zn's site"}, "method": {"name": "HSE06 supercell at one k-point, with the atoms held where r²SCAN+rVV10 left them after a search in PBEsol, and corrected for its size", "program": "VASP 6.6.1, with our DFT code for the band gap and the permittivities, and pydefect 0.10.1 for the correction", "known_error": "Twenty donors' levels were 0.13 eV from measured ones on average, but the eight deeper than 0.1 eV were 0.3 off and the worst 1.2."}, "notes": ["Charges from +1 to −1 were calculated, in a supercell of 48 atoms whose images lie 11.0 Å apart. There, at one mean-value k-point, away from Γ, VASP relaxed eleven defect structures with PBEsol, and then, with r²SCAN+rVV10, the best at each charge that the defect held. A relaxation stops, often at its first step in the second functional, once it is predicted to gain under 4 meV more in the first or 8 meV in the second, and that gain is counted. One that runs out of steps may have up to 50 meV left. The size correction (after Kumagai and Oba) uses a static permittivity of 7.9 to 8.1 by axis.", "Only the nearest neighbours are listed, so longer bonds may be left out.", "The remaining notes are on the crystal's structure and ground state.", "The gap in r²SCAN+rVV10 is typically 20 to 30% too narrow, by our tests."], "caution": "Some of these results are doubtful; see the notes after them.", "values": {"host_band_gap_eV": 2.71, "stable_charges": [1, 0], "transition_levels": [{"charges": "+1/0", "above_valence_band_eV": 2.68, "below_conduction_band_eV": 0.04, "kind": "shallow donor"}]}, "structure": {"cell": {"a": 5.918, "c": 11.706}, "sites": [["Mg", "4d", 0, 0.5, 0.25], ["Cd", "2a", 0, 0, 0], ["Zn", "2b", 0, 0, 0.5], ["Se", "8i", 0.2359, 0.2359, 0.3755]], "relaxed_in": "r²SCAN+rVV10", "starting_structure": "a calculated one from the Alexandria database"}, "ground_state": {"method": "r²SCAN+rVV10", "program": "our DFT code", "energy_above_hull_meV_per_atom": 20, "magnetic_order": "none"}, "notes_on_the_results": {"notes": ["VASP then ran HSE06 on two of the defect's structures and on the perfect cell, with the atoms held. Those are the states that were stable in r²SCAN or might become so, and the hybrid hasn't tested any other charge. The valence-band top is the perfect cell's highest level, moved by r²SCAN's step from its k-point to the true top, and the gap of 2.7 eV is HSE06's by our DFT code.", "As the Fermi level rises through the gap, the defect's charge goes from +1 to 0. (+1/0) is shallow: no deeper state of its electron was found, and a hydrogen-like model with a calculated band mass of 0.18 free-electron masses binds it by roughly 0.038 eV. No negative state was found to be stable in the gap.", "Counting from the valence-band top, the study from r²SCAN+rVV10's energies, in the same gap, has (+1/0) shallow, about 0.038 eV from the conduction-band bottom by a hydrogen-like model.", "At a charge of +1, it has 4 Se at 2.40 Å, where Zn had 4 Se at 2.45 Å.", "In HSE06 some of the charge is in a band at a charge of 0, so that state is left out.", "These further numbers aren't settled. A state at a charge of 0 isn't counted, since some of the charge is in a band. If it is counted, then by HSE06's own states, at +1 and 0, (+1/0) lies 0.55 eV inside the conduction band. The energy of so spread an electron depends on the cell. At its one k-point, the perfect crystal's lowest empty level lies 0.96 eV above the conduction-band bottom, and the electron gains up to 0.11 eV by exchange with itself.", "A shallow level's depth isn't the hybrid's own, since the model takes its mass and permittivity from the study in r²SCAN. HSE06 often makes so wide a gap too narrow, by a few tenths of an eV or, in the widest, by over 2 eV, so levels may lie further from one edge or both than is given, and one just inside the true gap may be missed."]}, "run_times": {"this_property": ["Our DFT code, r²SCAN single point, 2 runs (8 atoms): 6 s (75 k-points) and 11 s (200 k-points) on 4 vCPUs.", "Our DFT code, r²SCAN single point with band energies, 3 runs (8 atoms): from 5 s (75 k-points, bands at 3 k-points) to 17 s (75 k-points, bands at 49 k-points) on 4 vCPUs, summing to 30 s.", "Our DFT code, HSE06 single point (8 atoms, 75 k-points): 55 s on 16 vCPUs (AMD EPYC).", "Our DFT code, r²SCAN DFPT Γ-point phonons, permittivity and Born charges with their ground state (8 atoms, 75 k-points, further k-points of its own for the field's response): 23 s on 16 vCPUs (AMD EPYC).", "pydefect, finite-size charge corrections, 11 runs: 2 to 4 s each on 4 vCPUs (AMD EPYC), summing to 32 s.", "Its runs, timed or not, include those on the perfect crystal, and the semilocal search for the defect's structures."]}}